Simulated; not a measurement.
{"material": "amorphous SiO₂/largely crystalline HfO₂ with an oxide layer of Pm", "family": "dipole layers between amorphous silica and largely crystalline hafnia", "design": {"dopant": "Pm", "codopant": null, "share": 50}, "added_cations_1e14_per_cm2": {"Pm": 7.26}, "method": "Learned potentials made this structure. NEP89 quenched the two films, and PET-MAD relaxed them, and then, with every mass set to 25 u, melted the middle of the stack at 5000 K, held it at 3200 K for 4.5 ps, cooled it to 1400 K in 9 ps and then to 100 K, and relaxed it. r²SCAN in our DFT code at 500 eV (PAW, Γ point, dipole correction) then relaxed it for up to 12 steps, towards 0.12 eV/Å. Atoms tagged 0 stayed where the potentials put them, and those tagged 2 moved as one body. The undoped stacks' and crystalline oxides' values were calculated beforehand in our DFT code, with the same PAW files. A threshold shift is the vacuum step of a blank, which is the same stack with a layer of HfO₂, less this stack's. The learned potential is poor for open 4f shells, so it melted La in place of Pm, and only the DFT relaxation tells the two apart. There Pm is trivalent, with its 4f electrons held in the core, so their levels are left out of the gap.", "check_against_measurements": "This method missed its check: for six elements, differences between mean shifts were 0.32 V off, where 0.25 was allowed and predicting no change gives 0.44. That supports a large change's direction, and not its size. The other quantities are unchecked. No measured shift was compared for Pm.", "limits": "There is no silicon channel, gate metal or fixed charge, and the layer was put at the interface by hand. The potentials have no explicit long-range electrostatics. PET-MAD's energies favour large dipoles more than r²SCAN's do, so it probably exaggerates differences between layers. The slab's free faces can set its gap. The melt's height is fixed by an assumed volume for each oxide, which the added thickness mostly repeats.", "note": "This is one small glass. Its step scatters from glass to glass by 0.6 to 1.2 V, depending on the layer, so only the mean of many is a prediction. A state's shares are as our DFT code divides it among the atoms, and another division would give other shares.", "caution": "Some of these results are doubtful; see the notes after them.", "zero_of_the_shifts": "The blank only adds HfO₂ to HfO₂, which should shift nothing, yet its vacuum step lies 0.26 ± 0.05 V from that of the stack with no layer, for an unknown cause. So the zero of these shifts is unsure by about that much, and those from the blank were mostly more negative than the measured ones.", "threshold_shift_of_all_cells_V": {"mean": -0.532, "standard_error": 0.08, "cells": 127, "mean_from_the_stack_with_no_layer": -0.267}, "r2SCAN": {"vacuum_step_hafnia_less_silica_eV": 0.011, "slab_gap_eV": 3.709, "highest_filled_state_shares": {"O": 0.95, "Si": 0.0, "Hf": 0.04, "Pm": 0.01}, "lowest_empty_state_shares": {"O": 0.66, "Si": 0.2, "Hf": 0.01, "Pm": 0.14}, "threshold_shift_V": -1.604, "largest_force_left_eV_per_angstrom": 0.102, "dopants": {"Pm": {"effective_coordination_number": 4.72, "oxygen_bond_angstrom": 2.335, "share_of_its_oxygens_on_Si": 0.25, "share_of_its_oxygens_on_Hf": 0.81}}, "Si_O_Si_bridges": 44, "oxygens_on_one_Si": 8, "O_O_bonds": 0}, "structure_from_the_learned_potentials": {"cell_angstrom": [10.5, 10.5, 30.0], "elements": "O O O Si O O Si O O Si Si Si O O Si Si O Si O Si O Si Si Si O O Si O Si O O O Si Si O O Si O O Si O O Si O O O O O O O O O O Si O Si Si O O Si O O O O O O O O Si O O O O O O O Hf Hf Hf Hf Hf Hf O Hf O Hf O O O O Hf O Hf O O O Hf O O Hf O O O O O O Hf Hf O O O O Hf Hf O O O O O O O O O O Hf O O O O O Hf Hf Hf Hf O Hf O Hf O O O O O Hf O O O O O Pm O Pm Pm Pm Pm O Pm O O Pm Pm O O O", "tags": "10010000100000111011110111110010001010000100001011110011000110000111010121122221211111121222112222112211111121212121211121222121221122221212122111111111111111111111", "positions_angstrom": [[1.465, 10.034, 18.626], [1.394, 6.51, 7.712], [8.62, 4.161, 5.455], [0.506, 5.57, 10.683], [8.257, 10.079, 8.994], [5.277, 7.773, 5.927], [3.845, 8.242, 6.494], [9.301, 0.424, 6.893], [5.126, 8.512, 10.276], [4.896, 7.31, 9.205], [1.675, 0.043, 9.08], [8.517, 4.153, 8.583], [9.757, 8.275, 7.626], [2.667, 0.768, 8.043], [8.405, 10.126, 10.622], [6.897, 2.338, 11.371], [5.664, 2.5, 12.38], [6.628, 7.547, 6.78], [4.299, 6.048, 10.031], [3.484, 0.978, 11.367], [4.151, 1.84, 10.192], [7.536, 7.795, 12.413], [4.367, 3.67, 6.497], [4.752, 8.657, 11.842], [9.814, 0.046, 11.214], [9.839, 5.482, 11.871], [8.341, 5.044, 11.472], [1.938, 5.844, 11.391], [2.022, 5.938, 6.33], [6.277, 7.185, 8.347], [8.008, 8.62, 11.11], [3.202, 4.806, 6.363], [3.911, 0.792, 7.033], [8.727, 9.536, 7.544], [6.471, 2.749, 9.852], [3.847, 7.892, 8.098], [10.292, 5.241, 16.073], [3.892, 2.138, 6.075], [4.679, 3.568, 8.087], [0.535, 7.675, 8.433], [0.061, 2.708, 6.624], [10.227, 2.094, 13.509], [7.195, 4.681, 6.125], [7.486, 8.92, 6.713], [1.434, 8.998, 8.676], [0.747, 5.16, 5.613], [8.38, 7.92, 13.73], [3.81, 9.864, 6.252], [0.136, 6.922, 9.822], [7.388, 0.793, 11.296], [6.049, 8.413, 12.765], [3.13, 2.126, 12.499], [7.202, 4.192, 7.663], [10.064, 4.243, 6.274], [7.301, 6.141, 12.109], [3.519, 5.978, 11.485], [5.148, 2.332, 9.015], [7.341, 6.294, 6.064], [0.371, 0.977, 8.879], [4.332, 3.228, 13.007], [2.111, 0.393, 10.642], [2.702, 7.331, 5.74], [9.688, 4.899, 7.726], [8.979, 2.593, 8.699], [5.714, 4.137, 5.647], [0.527, 4.088, 10.091], [4.122, 4.691, 12.273], [8.188, 5.033, 9.876], [9.943, 1.676, 7.748], [3.758, 7.424, 12.211], [5.21, 1.019, 8.029], [4.196, 10.183, 12.029], [9.944, 0.9, 24.545], [1.305, 5.818, 15.87], [9.92, 2.178, 20.169], [1.195, 3.294, 22.529], [2.948, 4.711, 23.01], [1.195, 2.048, 24.117], [8.201, 7.293, 24.12], [9.336, 2.781, 15.075], [6.447, 4.712, 23.01], [8.155, 3.163, 20.332], [8.27, 4.549, 18.859], [8.439, 8.558, 20.448], [10.121, 8.175, 18.724], [5.31, 8.436, 16.822], [6.574, 9.555, 20.869], [8.206, 8.542, 22.538], [7.531, 1.97, 14.829], [1.197, 5.821, 22.73], [9.948, 9.957, 23.023], [1.198, 8.543, 22.537], [1.094, 3.406, 20.333], [9.909, 8.877, 16.129], [9.951, 8.589, 24.5], [2.946, 8.591, 24.493], [8.196, 2.046, 24.115], [2.944, 3.344, 24.485], [9.92, 9.913, 20.861], [6.504, 5.469, 18.319], [9.945, 3.342, 24.491], [4.696, 0.573, 22.726], [2.155, 7.32, 19.366], [9.675, 6.251, 17.208], [6.509, 2.05, 20.847], [0.963, 4.819, 18.918], [3.25, 0.521, 18.2], [9.796, 5.963, 19.358], [4.698, 5.825, 22.722], [4.777, 4.292, 18.634], [6.444, 3.342, 24.481], [2.991, 4.249, 20.89], [2.944, 9.959, 23.019], [8.496, 8.146, 17.327], [2.951, 6.148, 24.538], [5.204, 7.25, 18.483], [8.198, 0.569, 22.731], [9.858, 4.553, 20.921], [0.112, 3.672, 16.531], [9.731, 1.138, 16.136], [2.946, 0.903, 24.541], [3.472, 1.843, 16.764], [1.194, 0.571, 22.732], [4.694, 3.299, 22.527], [6.446, 9.96, 23.019], [1.894, 2.241, 18.889], [6.448, 6.149, 24.538], [4.431, 1.444, 19.617], [8.202, 3.294, 22.529], [8.199, 5.822, 22.727], [6.397, 0.526, 19.471], [4.795, 3.294, 20.405], [4.695, 2.049, 24.111], [4.699, 7.295, 24.117], [9.947, 6.147, 24.543], [9.948, 4.708, 23.015], [8.01, 9.688, 18.718], [1.198, 7.294, 24.121], [6.373, 4.637, 20.765], [6.449, 8.591, 24.491], [10.022, 7.234, 20.924], [4.697, 8.547, 22.535], [6.444, 0.902, 24.539], [1.081, 8.727, 20.325], [5.347, 10.48, 17.832], [8.043, 3.448, 11.862], [4.8, 7.201, 15.399], [4.576, 3.483, 14.551], [6.463, 4.353, 16.612], [6.387, 5.772, 14.826], [2.925, 9.456, 20.885], [4.147, 7.443, 20.464], [5.863, 2.169, 16.364], [8.69, 10.118, 14.614], [9.944, 0.774, 18.343], [7.124, 9.292, 16.145], [2.458, 3.907, 17.228], [7.858, 7.001, 19.253], [7.627, 1.882, 18.592], [0.21, 2.162, 11.387], [1.474, 7.968, 17.046], [7.028, 6.829, 16.789], [9.152, 4.904, 14.94], [3.404, 9.23, 16.978]]}, "structure_after_r2SCAN": {"cell_angstrom": [10.5, 10.5, 30.0], "elements": "O O O Si O O Si O O Si Si Si O O Si Si O Si O Si O Si Si Si O O Si O Si O O O Si Si O O Si O O Si O O Si O O O O O O O O O O Si O Si Si O O Si O O O O O O O O Si O O O O O O O Hf Hf Hf Hf Hf Hf O Hf O Hf O O O O Hf O Hf O O O Hf O O Hf O O O O O O Hf Hf O O O O Hf Hf O O O O O O O O O O Hf O O O O O Hf Hf Hf Hf O Hf O Hf O O O O O Hf O O O O O Pm O Pm Pm Pm Pm O Pm O O Pm Pm O O O", "tags": "10010000100000111011110111110010001010000100001011110011000110000111010121122221211111121222112222112211111121212121211121222121221122221212122111111111111111111111", "positions_angstrom": [[1.347, 9.932, 18.508], [1.394, 6.51, 7.712], [8.62, 4.161, 5.455], [0.49, 5.552, 10.702], [8.257, 10.079, 8.994], [5.277, 7.773, 5.927], [3.845, 8.242, 6.494], [9.301, 0.424, 6.893], [5.116, 8.526, 10.255], [4.896, 7.31, 9.205], [1.675, 0.043, 9.08], [8.517, 4.153, 8.583], [9.757, 8.275, 7.626], [2.667, 0.768, 8.043], [8.409, 10.12, 10.627], [6.91, 2.321, 11.358], [5.656, 2.487, 12.336], [6.628, 7.547, 6.78], [4.293, 6.05, 10.016], [3.488, 0.995, 11.363], [4.124, 1.864, 10.174], [7.534, 7.792, 12.421], [4.367, 3.67, 6.497], [4.749, 8.664, 11.827], [9.827, 0.08, 11.157], [9.811, 5.536, 11.869], [8.331, 5.044, 11.474], [1.935, 5.83, 11.373], [2.022, 5.938, 6.33], [6.277, 7.185, 8.347], [8.042, 8.607, 11.112], [3.202, 4.806, 6.363], [3.911, 0.792, 7.033], [8.727, 9.536, 7.544], [6.484, 2.72, 9.832], [3.847, 7.892, 8.098], [10.27, 5.168, 15.992], [3.892, 2.138, 6.075], [4.679, 3.568, 8.087], [0.535, 7.675, 8.433], [0.061, 2.708, 6.624], [10.17, 2.11, 13.463], [7.195, 4.681, 6.125], [7.486, 8.92, 6.713], [1.434, 8.998, 8.676], [0.747, 5.16, 5.613], [8.378, 7.929, 13.73], [3.81, 9.864, 6.252], [0.142, 6.898, 9.805], [7.38, 0.77, 11.292], [6.06, 8.452, 12.725], [3.128, 2.138, 12.495], [7.202, 4.192, 7.663], [10.064, 4.243, 6.274], [7.278, 6.129, 12.127], [3.516, 5.976, 11.476], [5.148, 2.332, 9.015], [7.341, 6.294, 6.064], [0.371, 0.977, 8.879], [4.35, 3.235, 12.987], [2.101, 0.418, 10.64], [2.702, 7.331, 5.74], [9.688, 4.899, 7.726], [8.979, 2.593, 8.699], [5.714, 4.137, 5.647], [0.468, 4.046, 10.159], [4.122, 4.682, 12.242], [8.176, 5.038, 9.871], [9.943, 1.676, 7.748], [3.752, 7.432, 12.178], [5.21, 1.019, 8.029], [4.188, 10.191, 12.01], [9.828, 0.783, 24.417], [1.28, 5.779, 15.846], [9.808, 2.047, 19.996], [1.079, 3.176, 22.401], [2.831, 4.593, 22.883], [1.079, 1.93, 23.989], [8.084, 7.175, 23.992], [9.269, 2.678, 15.07], [6.331, 4.594, 22.882], [8.055, 3.03, 20.185], [8.183, 4.446, 18.754], [8.328, 8.439, 20.35], [10.04, 8.072, 18.643], [5.217, 8.309, 16.712], [6.428, 9.41, 20.72], [8.09, 8.424, 22.41], [7.47, 1.792, 14.862], [1.08, 5.704, 22.602], [9.832, 9.839, 22.895], [1.082, 8.425, 22.409], [0.99, 3.27, 20.208], [9.852, 8.809, 16.102], [9.835, 8.471, 24.372], [2.83, 8.473, 24.365], [8.08, 1.928, 23.987], [2.828, 3.226, 24.358], [9.811, 9.801, 20.733], [6.392, 5.354, 18.273], [9.829, 3.224, 24.363], [4.579, 0.455, 22.598], [2.07, 7.221, 19.264], [9.625, 6.154, 17.132], [6.403, 1.92, 20.709], [0.889, 4.702, 18.829], [3.141, 0.432, 18.033], [9.707, 5.832, 19.271], [4.582, 5.708, 22.594], [4.64, 4.104, 18.454], [6.328, 3.224, 24.353], [2.88, 4.091, 20.761], [2.828, 9.841, 22.891], [8.423, 8.028, 17.253], [2.835, 6.03, 24.411], [5.099, 7.134, 18.402], [8.082, 0.451, 22.603], [9.753, 4.411, 20.802], [0.113, 3.602, 16.415], [9.731, 1.054, 16.109], [2.83, 0.785, 24.414], [3.412, 1.795, 16.635], [1.078, 0.453, 22.604], [4.577, 3.181, 22.399], [6.33, 9.842, 22.891], [1.802, 2.127, 18.748], [6.332, 6.031, 24.41], [4.318, 1.301, 19.484], [8.086, 3.176, 22.401], [8.083, 5.704, 22.599], [6.286, 0.405, 19.324], [4.67, 3.157, 20.272], [4.578, 1.931, 23.983], [4.583, 7.177, 23.989], [9.831, 6.029, 24.415], [9.832, 4.591, 22.887], [7.941, 9.596, 18.622], [1.082, 7.176, 23.993], [6.233, 4.528, 20.581], [6.333, 8.473, 24.363], [9.915, 7.115, 20.828], [4.581, 8.43, 22.407], [6.328, 0.784, 24.411], [0.98, 8.612, 20.222], [5.244, 10.405, 17.653], [8.044, 3.441, 11.838], [4.849, 7.119, 15.231], [4.645, 3.487, 14.52], [6.458, 4.251, 16.562], [6.445, 5.651, 14.834], [2.826, 9.364, 20.756], [4.038, 7.451, 20.341], [5.766, 2.15, 16.355], [8.559, 10.065, 14.721], [9.833, 0.569, 18.302], [7.06, 9.18, 16.095], [2.357, 3.794, 17.195], [7.774, 6.886, 19.164], [7.49, 1.78, 18.426], [0.249, 2.109, 11.411], [1.331, 7.885, 17.031], [6.953, 6.718, 16.742], [9.085, 4.834, 14.89], [3.289, 9.069, 16.889]]}, "notes_on_the_results": {"known_limit": "Where our DFT code holds a lanthanide's 4f shell in the core, it uses pslibrary's PAW files with an added f projector. That projector was set by agreement with VASP, so a repeat in VASP isn't wholly independent. "}, "run_times": ["melt and quench of 2 cells with the learned potential PET-MAD, 64 runs (164 atoms): 2,072 to 5,028 s each on 4 vCPUs (AMD EPYC, Intel Xeon).", "r²SCAN relaxation in our DFT code, 128 runs (164 atoms): 156 to 1,005 s each on 16 vCPUs (AMD EPYC, Intel Xeon).", "HSE06 single point in our DFT code, 4 runs (164 atoms): 430 to 716 s each on 16 vCPUs (AMD EPYC, Intel Xeon)."]}